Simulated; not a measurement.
{"formula": "Mg2SnO4", "space_group": "Imma", "property": "point defect", "of": {"defect": "interstitial H"}, "method": {"name": "HSE06 supercell at one k-point, with the atoms held where r²SCAN left them after a search in PBEsol, and corrected for its size", "program": "VASP 6.6.1, with our DFT code for the band gap and the permittivities, and pydefect 0.10.1 for the correction"}, "notes": ["Charges from +1 to −1 were calculated, in a supercell of 84 atoms whose images lie 10.5 Å apart. There, at one mean-value k-point, away from Γ, VASP relaxed twelve defect structures with PBEsol, and then, with r²SCAN, the best at each charge that the defect held. A relaxation stops, often at its first step in the second functional, once it is predicted to gain under 4 meV more in the first or 8 meV in the second, and that gain is counted. One that runs out of steps may have up to 50 meV left. The size correction (after Kumagai and Oba) uses a static permittivity of 7.5 to 8.8 by axis.", "VASP then ran HSE06 on three of the defect's structures and on the perfect cell, with the atoms held. Those are the states that were stable in r²SCAN or might become so, and the hybrid hasn't tested any other charge. The valence-band top is the perfect cell's highest level, moved by r²SCAN's step from its k-point to the true top, and the gap of 4.5 eV is HSE06's by our DFT code. These values leave out spin–orbit coupling, which hardly changes the ground state's gap.", "Only its likeliest places were calculated, so a lower one may have been missed. Only the nearest neighbours are listed, so longer bonds may be left out.", "The remaining notes are on the crystal's structure and ground state.", "The gap in r²SCAN is typically 20 to 30% too narrow, by our tests."], "caution": "Some of these results are doubtful; see the notes after them.", "structure": {"cell": {"a": 6.046, "b": 6.216, "c": 8.596}, "sites": [["Mg", "4c", 0.25, 0.25, 0.25], ["Mg", "4e", 0, 0.25, 0.6371], ["Sn", "4a", 0, 0, 0], ["O", "8h", 0, 0.0181, 0.2357], ["O", "8i", 0.2334, 0.25, 0.0037]], "relaxed_in": "r²SCAN", "starting_structure": "a calculated one from the Materials Project"}, "values": {"host_band_gap_eV": 4.48, "stable_charges": [1, 0], "further_charges_may_be_stable": true, "transition_levels": [{"charges": "+1/0", "above_valence_band_eV": 4.41, "below_conduction_band_eV": 0.07, "kind": "shallow donor"}]}, "ground_state": {"method": "r²SCAN", "program": "our DFT code", "energy_above_hull_meV_per_atom": 10, "magnetic_order": "none"}, "notes_on_the_results": {"notes": ["As the Fermi level rises through the gap, the defect's charge goes from +1 to 0. (+1/0) is shallow: no deeper state of its electron was found, and a hydrogen-like model with a calculated band mass of 0.33 free-electron masses binds it by roughly 0.069 eV. No negative state was found to be stable in the gap (but no starting structure put a second electron into the first one's distortion).", "Counting from the valence-band top, the study from r²SCAN's energies, in the same gap, has (+1/0) at 4.24 eV. That study's energy at a charge of 0 isn't plain r²SCAN's, whose self-interaction tends to spread a carrier. The trapped electron's energy is taken from its orbital, as calculated in the same structure without that carrier. Not all of that study's levels are settled.", "At a charge of +1, it has 1 O at 1.03 Å.", "A shallow level's depth isn't the hybrid's own, since the model takes its mass and permittivity from the study in r²SCAN. HSE06 often makes so wide a gap too narrow, by a few tenths of an eV or, in the widest, by over 2 eV, so levels may lie further from one edge or both than is given, and one just inside the true gap may be missed.", "The remaining notes are on the crystal's structure and ground state.", "The crystal lies 10 meV per atom above another structure of this formula, one from Alexandria in space group P4_122."], "on_the_method": {"known_error": "This sort of defect wasn't checked systematically, but donors' levels deeper than 0.1 eV were 0.3 eV from measured ones on average, and anion vacancies' 0.5 eV."}}, "run_times": {"this_property": ["Our DFT code, r²SCAN single point (14 atoms, 4×4×4 k-mesh): 9 s on 4 vCPUs (AMD EPYC).", "Our DFT code, HSE06 single point with band energies (14 atoms, 3×3×3 k-mesh, bands at 1 k-point): 14 s on 16 vCPUs (AMD EPYC).", "Our DFT code, r²SCAN single point with band energies (14 atoms, 5×5×5 k-mesh, bands at 4 k-points): 11 s on 4 vCPUs (AMD EPYC).", "Our DFT code, r²SCAN DFPT Γ-point phonons, permittivity and Born charges with their ground state (14 atoms, 4×4×4 k-mesh, further k-points of its own for the field's response): 23 s on 16 vCPUs (AMD EPYC).", "pydefect, finite-size charge corrections, 20 runs: 1 to 4 s each on 4 vCPUs (AMD EPYC), summing to 62 s.", "Its runs, timed or not, include those on the perfect crystal, and the semilocal search for the defect's structures."]}}